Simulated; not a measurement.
{"formula": "CaCuPdF6", "space_group": "P4_2nm", "property": "magnetic ordering temperature, exchange couplings and magnons", "method": {"name": "r²SCAN+U (U = 3 eV on Cu) fit to collinear orders' energies, with a classical Monte Carlo", "program": "The DFT code and UppASD 6.0.2", "known_error": "Our tests had too few crystals with such spins to give its error."}, "notes": ["The couplings are from the energies of collinear orders, with the relaxed crystal held. 12 runs were made, in cells of up to 36 atoms. The k-meshes have 32 to 75 points.", "The Curie–Weiss temperature is much rougher than an ordering temperature, and can have the wrong sign where couplings compete.", "With a U the couplings and magnons may still be too strong. Classical spins order too low, which can hide that in the temperature.", "The remaining notes are on the crystal's structure and ground state.", "r²SCAN+U can choose the wrong magnetic order, or give one to a crystal that really has none.", "Where Cu is beyond divalent, the gap and the moments can be false: r²SCAN with a U gave both to LaCuO₃, whose films are paramagnetic metals (Wang et al., arXiv:2504.07369, 2025)."], "caution": "The crystal's structure or ground state is in some doubt; see the notes after the results.", "values": {"neel_temperature_K": null}, "structure": {"cell": {"a": 4.915, "c": 10.122}, "sites": [["Ca", "2a", 0, 0, 0], ["Cu", "2a", 0, 0, 0.334], ["Pd", "2a", 0, 0, 0.6704], ["F", "4c", 0.1842, 0.1842, 0.4971], ["F", "4c", 0.1935, 0.1935, 0.1777], ["F", "4c", 0.2223, 0.2223, 0.8316]], "relaxed_in": "r²SCAN+U (U = 3 eV on Cu)", "starting_structure": "a calculated one from the Alexandria database"}, "ground_state": {"method": "r²SCAN+U", "program": "dft", "energy_above_hull_meV_per_atom": 68, "magnetic_order": "antiferromagnetic"}, "notes_on_the_results": {"notes": ["Without a U, this fit gave KCuF₃ five times its measured temperature, so with spins on Cu none of the figures below is given as a value.", "They are fitted to E = −Σ J e·e over pairs of unit vectors, so a positive J favours parallel spins. There are 7 couplings, out to 6.1 Å, which take in those of longer bonds. Of the couplings, 4 are too small to tell from none, and taken as none. The fit has no separate term for 3 bonds within that reach, the shortest at 6.14 Å, so their couplings are either missing or taken in by others. The fit misses the energies by 0.08 meV per spin, where those energies span 32 meV per spin. The spins are Cu 1.0 and Pd 2.0 μB, by the orders' net moments.", "The chief couplings in meV, each with the first atom's number of such neighbours and how their spins lie: Cu–Pd +1.9 (1 at 3.41 Å, parallel), −12.0 (2 at 3.85 Å, opposed), −3.3 (2 at 3.85 Å, opposed).", "All of one atom's couplings add up to: Cu +32.4, Pd +32.4 meV. In such a sum each counts as positive where it favours this order. In the model, parallel spins lie 31 meV per spin above this order, with the structure held.", "In the model this order is stable against every small turn, so no spiral, canting or other order lies lower.", "In a classical Monte Carlo (UppASD) it orders at 70 K, against 125 K in mean field. The Curie–Weiss temperature is −89 K for these classical spins.", "Magnons, by UppASD's linear spin-wave theory without anisotropy: their band is 65 meV wide, and long waves travel at 9.1 km/s in the fastest direction and 4.6 in the slowest.", "With the same couplings, quantum spins that all had one S would have mean-field and Curie–Weiss temperatures (S + 1)/S times as large as these classical ones. But the model's moments differ in size, and if the real spins do too, no such factor holds.", "The remaining notes are on the crystal's structure and ground state.", "The crystal has moments on Pd, which has no U, and in our tests on such compounds the gap in r²SCAN+U was typically a third of HSE06's."]}, "run_times": {"this_property": ["r²SCAN+U single point, 4 runs (18 atoms, 75 k-points, spin-polarised): 30 to 39 s each on 4 vCPUs (AMD EPYC), summing to 2.3 min.", "r²SCAN+U single point, 8 runs (36 atoms, 32 k-points, spin-polarised): 12 to 28 s each on 16 vCPUs (AMD EPYC), summing to 2.7 min.", "UppASD, classical Heisenberg Monte Carlo temperature scan with the model's ground state and spin waves (4 spins and 10 couplings per cell, supercells of some thousands of spins): 25 s on 16 vCPUs (AMD EPYC).", "Together these used 58 vCPU-minutes."]}}